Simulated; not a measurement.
{"formula": "Ba3Cr2WO9", "space_group": "P6_3/mmc", "property": "electronic permittivity and Born charges", "method": {"name": "HSE06 perturbation theory, with the ions held, on the structure from r²SCAN+U (U = 1 eV on Cr and 3 eV on W), in its magnetic order and averaged over that order's domains", "program": "dft", "known_error": "In our tests of HSE06 on 15 magnetic insulators, beside four in which it gave no value or didn't finish, the electronic permittivity was typically 6% from the measured one, and no crystal's mean error was much over 10%, except in two compounds of Eu, whose values were 20 and 51% too high."}, "notes": ["The indices and the reflectance, at normal incidence, hold well below the gap and above the vibrations, and the polarisability is by Clausius and Mossotti's relation. A single permittivity is a mean over directions, and the single index and the reflectance follow from the mean electronic permittivity. The principal indices are listed lowest first, and the birefringence is their spread.", "Tensors have x along a and y in the plane of a and b, and a Born tensor is that of the atom at its site's listed position, with a row for each direction of the field. An element's sites are numbered in the structure's order.", "The structure's stability wasn't tested in HSE06.", "The values leave out spin–orbit coupling.", "The remaining notes are on the crystal's structure and ground state.", "In our tests on oxides, the gap in r²SCAN with a U missed measured ones by 0.5 eV on average, and was about as often too wide as too narrow.", "r²SCAN+U can choose the wrong magnetic order, or give one to a crystal that really has none."], "caution": "Some of these results are doubtful; see the notes after them.", "structure": {"cell": {"a": 5.711, "c": 14.037}, "sites": [["Ba", "2b", 0, 0, 0.25], ["Ba", "4f", "1/3", "2/3", 0.1019], ["Cr", "4f", "1/3", "2/3", 0.66], ["W", "2a", 0, 0, 0], ["O", "6h", 0.5162, 0.0324, 0.25], ["O", "12k", 0.1603, 0.3206, 0.5782]], "relaxed_in": "r²SCAN+U (U = 1 eV on Cr and 3 eV on W)", "starting_structure": "a calculated one from the Materials Project"}, "values": {"electronic_permittivity": 4.76, "refractive_index": 2.18, "principal_refractive_indices": [2.162, 2.162, 2.221], "birefringence": 0.059, "reflectance_below_the_gap": 0.138, "electronic_polarisability_Å3_per_formula_unit": 26.3, "electronic_permittivity_tensor": [[4.67, 0, 0], [0, 4.67, 0], [0, 0, 4.93]], "born_charges_e": [{"site": "Ba1", "mean": 2.78, "tensor": [[2.65, 0, 0], [0, 2.65, 0], [0, 0, 3.03]]}, {"site": "Ba2", "mean": 2.94, "tensor": [[3.07, 0, 0], [0, 3.07, 0], [0, 0, 2.7]]}, {"site": "Cr", "mean": 3.29, "tensor": [[3.03, 0, 0], [0, 3.03, 0], [0, 0, 3.8]]}, {"site": "W", "mean": 8.12, "tensor": [[8.05, 0, 0], [0, 8.05, 0], [0, 0, 8.25]]}, {"site": "O1", "mean": -2.34, "tensor": [[-1.74, 0, 0], [0, -2.68, 0], [0, 0, -2.59]]}, {"site": "O2", "mean": -2.72, "tensor": [[-1.67, 0, 0], [0, -3.75, -1.52], [0, -1.56, -2.75]]}]}, "ground_state": {"method": "r²SCAN+U", "program": "dft", "energy_above_hull_meV_per_atom": 0, "magnetic_order": "antiferromagnetic"}, "notes_on_the_results": {"notes": ["Those differ slightly, which adds to the error of any difference between the runs, and can by itself fail a check.", "The field's first k-mesh was too coarse, so HSE06's response is from a finer one."]}, "run_times": {"this_property": ["HSE06 single point (60 atoms, 6 k-points, spin-polarised): 59 s on 16 vCPUs (AMD EPYC).", "HSE06 DFPT permittivity and Born charges with their ground state (60 atoms, 6 k-points, spin-polarised): 3.1 h on 32 vCPUs (Intel Xeon).", "PBEsol+U single point (60 atoms, 12 k-points, spin-polarised): 41 s on 4 vCPUs (AMD EPYC).", "PBEsol+U single point (60 atoms, 48 k-points, spin-polarised): 25 s on 16 vCPUs (AMD EPYC).", "PBEsol+U single point with band energies, 2 runs (60 atoms, 48 k-points, spin-polarised): 56 s (bands at 29 k-points) and 70 s (bands at 40 k-points) on 16 vCPUs (AMD EPYC).", "PBEsol+U DFPT permittivity and Born charges with their ground state (60 atoms, 6 k-points, spin-polarised): 9.3 min on 16 vCPUs (AMD EPYC).", "PBEsol+U DFPT permittivity and Born charges with their ground state (60 atoms, 24 k-points, further k-points of its own for the field's response, spin-polarised): 3.2 min on 16 vCPUs (AMD EPYC).", "HSE06 DFPT permittivity and Born charges with their ground state (60 atoms, 30 k-points, further k-points of its own for the field's response, spin-polarised): 78 min on 32 vCPUs (Intel Xeon).", "Together these used 145 vCPU-hours."]}}